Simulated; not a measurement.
{"formula": "Ag2SeF6", "space_group": "P4_2/mnm", "property": "point defect", "of": {"defect": "F vacancy", "site": ["F", "8j", 0.3211, 0.3211, 0.3626]}, "method": {"name": "r²SCAN supercell at one k-point, searched from several starting structures in PBEsol, corrected for its size, and set against HSE06's band edges", "program": "VASP 6.6.1, with our DFT code for the band edges and the permittivity, and pydefect 0.10.1 for the correction", "known_error": "Seven anion vacancies' levels were 0.6 eV from measured ones on average; formation energies were 0.5 eV off for Schottky and Frenkel pairs, nearly all in halides, and a like calculation of neutral oxygen vacancies was 0.8 eV off."}, "notes": ["Only the nearest neighbours are listed, so longer bonds may be left out.", "The remaining notes are on the crystal's structure and ground state.", "r²SCAN puts Cu's and Ag's filled d levels too high, so such a compound's gap is typically 1 to 2 eV too narrow, and can close."], "caution": "Some of these results are doubtful; see the notes after them.", "structure": {"cell": {"a": 5.258, "c": 10.411}, "sites": [["Ag", "4e", 0, 0, 0.3397], ["Se", "2a", 0, 0, 0], ["F", "4f", 0.2612, 0.2612, 0], ["F", "8j", 0.3211, 0.3211, 0.3626]], "relaxed_in": "r²SCAN", "starting_structure": "a calculated one from the Open Quantum Materials Database"}, "values": {"stable_charges": null, "transition_levels": null, "formation_energy_with_fermi_level_at_valence_band_top_eV": null, "formation_energy_with_fermi_level_in_mid_gap_eV": null}, "ground_state": {"method": "r²SCAN", "program": "our DFT code", "energy_above_hull_meV_per_atom": 63, "magnetic_order": "none"}, "notes_on_the_results": {"notes": ["By its imaginary polar vibration the perfect crystal would distort at 0 K, and these numbers are for the undistorted form.", "Charges from +1 to −1 were calculated, in a supercell of 72 atoms whose images lie 10.5 Å apart. There, at one mean-value k-point, away from Γ, VASP relaxed nine defect structures with PBEsol, and then, with r²SCAN, the best at each charge that the defect held. A relaxation stops, often at its first step in the second functional, once it is predicted to gain under 4 meV more in the first or 8 meV in the second, and that gain is counted. One that runs out of steps may have up to 50 meV left. The size correction (after Kumagai and Oba) uses a static permittivity taken as over 200. In our DFT code's perturbation theory with r²SCAN a polar vibration is imaginary, at 120i cm⁻¹, so the crystal has no static permittivity of its own, and that vibration is taken as real and very soft. Of two sites it is on the one that is lowest at a charge of +1, by 0.00 eV in PBEsol. Its other charges were started only there, and on another site its levels may differ.", "The band edges are HSE06's, by our DFT code, 4.2 eV apart. Aligned by the mean electrostatic potential, HSE06's valence-band top lies 0.77 eV below r²SCAN's, and its conduction-band bottom 0.46 eV above r²SCAN's, whose gap is 2.95 eV with the supercell's settings. Unless it is said below, a deep level stays put while those edges move, so its depth changes by that edge's shift.", "The defect's levels aren't settled, since at a charge of +1 and 0 the whole cell rearranged. Started from the same rearrangement, the perfect supercell gains nothing that matters in PBEsol, so the rearrangement is the defect's own, and reaches too far for this cell.", "The study goes on without counting those runs of the defect, so none of the numbers below is settled. That leaves no calculated state at a charge of +1, though one there may be stable. It may lie far lower, so any formation energy below may be far too high, and any charge beyond those that were calculated is a guess. As the Fermi level rises through the gap, the defect's charge goes from 0 to −1. (0/−1) lies 2.00 eV above the valence-band top and 2.18 eV below the conduction-band bottom: its hole traps itself on and around one Se (one with 4 F neighbours). That comes from the closed shell's own orbital, counted from the band edge, which avoids the self-interaction that spreads such a carrier. This level moves with that edge, so HSE06's shift is no part of its depth. In our tests a carrier that spreads this far over its neighbours came out 0.2 to 0.3 eV too deep in a cell of the usual size.", "At a charge of −1, one Ag atom nearby moves 1.5 Å towards the site, and then has 4 F at 2.48 to 2.51 Å, 1 Se at 2.56 Å and 1 Ag at 2.77 Å. At a charge of 0 the defect has the trapped hole. 36% of its orbital is on one Se, with 29% in all on two Ag and 7% on one F nearby. The Se's 4 bonds to F, of 1.89 to 2.18 Å, shorten by between 0.04 and 0.13 Å. Three other bonds of 1.86 to 1.99 Å, each between one F and one Se, lengthen by between 0.19 and 0.25 Å. Farther out, five F at 4.35 to 6.66 Å move most, by 0.33 to 0.43 Å.", "Formation energy, not settled: 0.18 eV with the Fermi level in mid-gap (0.27 eV at the valence-band top and −1.91 eV at the conduction-band bottom), under the conditions of growth that favour the defect most, with a chemical potential, counted from the element at 0 K, of −2.01 eV for F, in equilibrium with solid AgF from our own calculations and solid Ag₅F₄ from our own calculations. Under the conditions that favour it least, it costs 0.28 eV more. Where the energy is below zero, the defect would form until it had moved the Fermi level. These energies put the crystal 63 meV per atom above its competing phases of other formulas, so it is taken as level with them, which narrows the chemical potentials' range or fixes them.", "At a charge of 0 the defect can capture an electron from the conduction-band bottom, which frees 2.18 eV. Its luminescence isn't settled, since its levels aren't, so these numbers are only for information. The atoms then move, by 10.9 amu^½ Å in mass-weighted distance, and give 0.81 eV to phonons, so the emission peaks at 1.37 eV. Of that relaxation, 0.57 eV is the correction for the cell's size, mostly for the ions' polarisation beyond it. The motion and its forces are only those within the cell. By the forces that set off that motion, the phonons' mean energy is 66 meV, and so the Huang–Rhys factor is 12. That makes the band 0.55 eV wide at half its height in the cold, and 0.59 eV at 300 K. The two states' parabolas cross 0.58 eV up, which is the classical barrier to capture without light. Any error in HSE06's gap passes into these energies.", "These further numbers aren't settled. States at a charge of +1 and 0 aren't counted, since the whole cell rearranged. If they are counted, then by r²SCAN's own states, at +1, 0 and −1, without the trapped one, (+1/−1) lies 1.92 eV above the valence-band top, and the uncounted state at a charge of 0 misses being stable by 0.06 eV."]}, "run_times": {"this_property": ["Our DFT code, r²SCAN single point, 2 runs (18 atoms): 7 s (36 k-points) and 25 s (128 k-points) on 4 vCPUs (Intel Xeon).", "Our DFT code, HSE06 single point with band energies (18 atoms, 18 k-points, bands at 3 k-points): 31 s on 16 vCPUs (Intel Xeon).", "Our DFT code, r²SCAN single point with band energies (18 atoms, 64 k-points, bands at 4 k-points): 18 s on 4 vCPUs (Intel Xeon).", "Our DFT code, r²SCAN DFPT Γ-point phonons, permittivity and Born charges with their ground state (18 atoms, 36 k-points, further k-points of its own for the field's response): 42 s on 16 vCPUs (Intel Xeon).", "pydefect, finite-size charge corrections, 12 runs: 2 to 5 s each on 4 vCPUs, summing to 33 s.", "Its runs, timed or not, include those on the perfect crystal, and any on an element, but not those behind its hull of competing phases."]}}